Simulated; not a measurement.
{"material": "ZrO2 with Ge on 3.12% of the cation sites and Sn on 3.12% of the cation sites, stress-free", "series": ["Fluorite oxides with 1 Ge on cation sites and 1 Sn on cation sites, in a cell of 32 formula units, stress-free: the host changes", "ZrO2 with 1 Ge on cation sites and 1 X on cation sites, in a cell of 32 formula units, stress-free: the element X changes", "ZrO2 with n Ge on cation sites and n Sn on cation sites, in a cell of 32 formula units, stress-free: the number n changes"], "method": "Plane-wave PAW DFT in our DFT code, with static nuclei, in a neutral periodic cell of 32 formula units, Zr30GeSnO64. Structures were searched with the learned potential PET-MAD, which also proposed the steps, and relaxed on r²SCAN+rVV10's forces at the k-point (¼, ¼, ¼). Values in r²SCAN, PBEsol and LDA are each relaxed again in that functional, on its own lattice, and HSE06's are single points on the r²SCAN+rVV10 structures. Energies, gaps and charges are taken on four k-points that include Γ, after a search for lower electronic states, which also tries spin in the main method, and in the others if the gap is narrow. A gap is between the last filled and the first empty level there, a defect's included. The smooth cutoff is centred at 570 eV, or 510 eV in HSE06. The cell's edges are free and its angles held. The polar phase's long axis is a, its polar and spacer layers alternate along b, and its polar axis is c. Space groups are those of the pure oxides. The starting state was tested for a plateau by relaxing its atoms further, towards 0.001 eV/Å, and then its cell if they moved, and any fall of over 0.5 meV per formula unit was kept. The reversed states and any minimum on a route weren't tested so. The cations are in one fixed quasi-random arrangement. Coordinations are Hoppe's effective ones, with their weighted bond lengths. The dopants' and vacancies' sites aren't searched again in the reversed state, so it can differ in energy. Uniform reversal is a climbing elastic band on which the rows of anions along c are held in step, as is the ions' net shift along a and b. The atoms are otherwise free. A barrier is its top over the starting state. That top wasn't tested for a second unstable direction, so a lower way may lie beside it. The polarisation is half the charge that a reversal moves along c, by Berry phases. Those phases, and the images' and the reversed state's energies, are at (¼, ¼, ¼). The steepest slope is the field along c at which the band's own path would run downhill throughout. Nothing is relaxed in a field, so it only estimates the intrinsic coercive field. Real films switch by nuclei and moving walls, at lower fields. The free path holds no atoms, and its barrier depends on the cell's size. It was searched with PET-MAD, on which its way between the saddles rests. The other methods have only the saddle that is highest in the main one.", "known_errors": ["The checks against measurements give mean differences, for r²SCAN+rVV10 unless another method is named. Our marks were set beforehand. A value's is in brackets, and changes between compositions or stresses have to be within 50% of their size, with 80% going the right way.", "The polarisation by the tetragonal route, against spontaneous ones inferred from Y-doped HfO2 films: 12% off on 3 values (mark 20%). This met our marks.", "That polarisation, against √3 times the remanent one of (111) HfO2 films with Ce, Y or Zr: 2.1 times as large on 5 values (mark 20%); the changes are 46% off; 2 of 2 go the right way. This missed our marks. A remanent value counts only the part of a film that is polar and switches.", "The steepest slope of a uniform reversal's energy against its polarisation, on the route where it's least, against the coercive fields along c of (111) HfO2 films with Ce, Y or Zr: 7.7 times as large on 5 values (mark 50%). This missed our marks. Films switch by nuclei and moving walls.", "Barriers have no measured values. Other dopants weren't checked, nor the effects of vacancies or strain.", "VASP's r²SCAN+rVV10 differs by 4% on 22 barriers (of 74 meV per formula unit on average).", "In undoped crystals, on 24 barriers (of 106 meV per formula unit on average), the differences from the RPA are 5% for r²SCAN+rVV10, 7% for r²SCAN, 5% for PBEsol, 9% for LDA and 12% for HSE06.", "The free path is searched twice, the second time harder, and the lower sound one is kept. ", "Our DFT code warns that the Berry phases' mesh is coarse, but 2×2×4 k-points changed 15 polarisations by 0.3% at most.", "Another quasi-random arrangement of the dopants changed 48 uniform barriers by 11% on average, and 37 meV per formula unit at most."], "doubts": ["Some of these results are doubtful; see the notes after them."], "starting_state": {"r²SCAN+rVV10": {"a_b_c_A": [5.286, 5.049, 5.077], "volume_per_cation_site_A3": 33.88, "by_element": {"Ge": {"coordination": 5.5, "bond_A": 1.921, "bader_charge_e": 2.51}, "Zr": {"coordination": 6.6, "bond_A": 2.14, "bader_charge_e": 2.69}, "Sn": {"coordination": 6.2, "bond_A": 2.099, "bader_charge_e": 2.59}, "O": {"coordination": 3.3, "bond_A": 2.129, "bader_charge_e": -1.34}}, "mean_anion_shifts_from_fluorite_A": {"tetragonal_along_a": 0.375, "polar_along_c": 0.257, "antipolar_along_c": 0.27}}, "gap_eV": {"r²SCAN+rVV10": 4.21, "HSE06": 5.31}}, "uniform_reversal": {"by the tetragonal structure": {"motion": "The threefold oxygens go back through their fluorite sites, and the same layers end polar.", "barrier_meV_per_formula_unit": {"r²SCAN+rVV10": 25.6, "r²SCAN": 24.0, "PBEsol": 26.2, "HSE06": 23.3}, "polarisation_uC_per_cm2": {"r²SCAN+rVV10": 47.8, "r²SCAN": 44.9, "PBEsol": 49.0, "LDA": 51.6}, "steepest_slope_as_a_field_there_and_back_MV_per_cm": {"r²SCAN+rVV10": [8.0, 8.0], "r²SCAN": [6.9, 7.5], "PBEsol": [7.6, 8.4], "LDA": [10.2, 9.3]}, "reversed_state's_energy_meV_per_formula_unit": {"r²SCAN+rVV10": 4.1, "r²SCAN": 4.6, "PBEsol": 3.7, "LDA": 3.5}, "r²SCAN+rVV10": {"tetragonal_minimum": "yes", "note": "A structure on the way lies below both polar states, so they're only metastable against it.", "anions'_mean_travel_against_the_cations_A": 0.519, "effective_charge_of_an_anion_over_that_travel_e": -1.95, "images": {"charge_switched_uC_per_cm2": [0.0, 6.5, 12.9, 20.4, 27.7, 36.4, 48.0, 59.3, 67.7, 74.9, 82.5, 89.0, 95.6], "energy_meV_per_formula_unit": [0.0, 4.7, 13.9, 18.9, 15.3, 5.0, -2.2, 7.4, 21.0, 25.9, 20.2, 9.5, 4.1], "largest_force_left_eV_per_A": 0.04}}, "top": {"r²SCAN+rVV10": {"a_b_c_A": [5.268, 5.079, 5.085], "volume_per_cation_site_A3": 34.02, "by_element": {"Ge": {"coordination": 4.0, "bond_A": 1.816, "bader_charge_e": 2.49}, "Zr": {"coordination": 6.3, "bond_A": 2.132, "bader_charge_e": 2.69}, "Sn": {"coordination": 5.5, "bond_A": 2.081, "bader_charge_e": 2.58}, "O": {"coordination": 3.1, "bond_A": 2.114, "bader_charge_e": -1.34}}, "mean_anion_shifts_from_fluorite_A": {"tetragonal_along_a": 0.338, "polar_along_c": -0.144, "antipolar_along_c": -0.121}}, "gap_eV": {"r²SCAN+rVV10": 4.32, "HSE06": 5.42}}}, "with the layers changing roles": {"motion": "The spacer layers turn polar as the polar ones turn into spacers. Halfway is the Pbcn structure, or the tetragonal one where the antipolar shift vanishes.", "barrier_meV_per_formula_unit": {"r²SCAN+rVV10": 24.9, "r²SCAN": 23.1, "PBEsol": 26.2, "HSE06": 24.5}, "polarisation_uC_per_cm2": {"r²SCAN+rVV10": 47.4, "r²SCAN": 44.5, "PBEsol": 48.6, "LDA": 51.3}, "steepest_slope_as_a_field_there_and_back_MV_per_cm": {"PBEsol": [8.2, 7.8], "LDA": [8.3, 8.2]}, "reversed_state's_energy_meV_per_formula_unit": {"r²SCAN+rVV10": 0.9, "r²SCAN": 1.0, "PBEsol": 0.9, "LDA": 0.8}, "no_field": "In r²SCAN+rVV10 and r²SCAN the band takes another way, or is too irregular for one.", "antipolar_shift_near_halfway_A": {"r²SCAN+rVV10": 0.03, "r²SCAN": 0.02, "PBEsol": 0.02, "LDA": 0.02}, "r²SCAN+rVV10": {"anions'_mean_travel_against_the_cations_A": 0.515, "effective_charge_of_an_anion_over_that_travel_e": -1.95, "images": {"charge_switched_uC_per_cm2": [0.0, 3.7, 8.4, 13.4, 18.7, 24.1, 27.4, 24.4, 42.4, 62.3, 70.7, 79.0, 84.3, 89.6, 94.8], "energy_meV_per_formula_unit": [0.0, 1.6, 7.5, 16.0, 22.7, 24.8, 24.1, 24.9, 20.7, 24.8, 20.1, 11.9, 4.2, 0.9], "largest_force_left_eV_per_A": 0.07}}, "top": {"r²SCAN+rVV10": {"a_b_c_A": [5.262, 5.08, 5.079], "volume_per_cation_site_A3": 33.94, "by_element": {"Ge": {"coordination": 4.6, "bond_A": 1.866, "bader_charge_e": 2.5}, "Zr": {"coordination": 6.2, "bond_A": 2.131, "bader_charge_e": 2.69}, "Sn": {"coordination": 5.7, "bond_A": 2.074, "bader_charge_e": 2.59}, "O": {"coordination": 3.1, "bond_A": 2.117, "bader_charge_e": -1.34}}, "mean_anion_shifts_from_fluorite_A": {"tetragonal_along_a": 0.329, "polar_along_c": 0.117, "antipolar_along_c": 0.109}}, "gap_eV": {"r²SCAN+rVV10": 4.45, "HSE06": 5.55}}}, "across the cation planes": {"motion": "The threefold oxygens go on through a plane of cations, by the Pbcm structure. That moves charge the opposite way to the other two routes.", "barrier_meV_per_formula_unit": {"r²SCAN+rVV10": 135.4, "r²SCAN": 151.5, "PBEsol": 138.3, "LDA": 131.6, "HSE06": 173.2}, "polarisation_uC_per_cm2": {"r²SCAN+rVV10": 72.6, "r²SCAN": 74.8, "PBEsol": 72.0, "LDA": 71.3}, "steepest_slope_as_a_field_there_and_back_MV_per_cm": {"r²SCAN+rVV10": [14.7, 14.6], "r²SCAN": [15.7, 15.6], "PBEsol": [14.7, 14.5], "LDA": [14.7, 14.8]}, "reversed_state's_energy_meV_per_formula_unit": {"r²SCAN+rVV10": 1.0, "r²SCAN": 1.2, "PBEsol": 1.1, "LDA": 1.0}, "r²SCAN+rVV10": {"anions'_mean_travel_against_the_cations_A": 0.755, "effective_charge_of_an_anion_over_that_travel_e": -2.04, "images": {"charge_switched_uC_per_cm2": [0.0, 8.6, 19.3, 34.2, 52.9, 73.0, 92.5, 110.9, 125.7, 136.7, 145.3], "energy_meV_per_formula_unit": [0.0, 7.6, 34.8, 75.6, 116.0, 135.4, 116.9, 76.7, 36.9, 8.7, 1.0], "largest_force_left_eV_per_A": 0.04}}, "top": {"r²SCAN+rVV10": {"a_b_c_A": [5.28, 4.994, 4.983], "volume_per_cation_site_A3": 32.85, "by_element": {"Ge": {"coordination": 5.7, "bond_A": 1.948, "bader_charge_e": 2.48}, "Zr": {"coordination": 6.2, "bond_A": 2.129, "bader_charge_e": 2.68}, "Sn": {"coordination": 5.9, "bond_A": 2.083, "bader_charge_e": 2.58}, "O": {"coordination": 3.0, "bond_A": 2.106, "bader_charge_e": -1.33}}, "mean_anion_shifts_from_fluorite_A": {"tetragonal_along_a": 0.368, "polar_along_c": 0.624, "antipolar_along_c": 0.624}}, "gap_eV": {"r²SCAN+rVV10": 4.11, "HSE06": 5.21}}}}, "easiest_uniform_route": {"r²SCAN+rVV10": "with the layers changing roles or by the tetragonal structure (within 2 meV)", "r²SCAN": "with the layers changing roles or by the tetragonal structure (within 2 meV)", "PBEsol": "by the tetragonal structure or with the layers changing roles (within 2 meV)", "HSE06": "by the tetragonal structure or with the layers changing roles (within 2 meV)"}, "lowest_free_path_found": {"search": "PET-MAD relaxed 14 paths, towards 3 reversed states. The one that was kept, by its r²SCAN+rVV10 top, began as the route with the layers changing roles, taken as a moving front. It has 2 high summits in PET-MAD, of which r²SCAN+rVV10 refined 1.", "barrier_meV_per_formula_unit": {"r²SCAN+rVV10": 14.5, "r²SCAN": 12.7, "PBEsol": 17.4, "LDA": 16.4, "HSE06": 11.7}, "r²SCAN+rVV10": {"barrier_eV_per_cell": 0.46, "barrier_over_the_lowest_uniform_one": 0.58, "rows_of_oxygen_at_the_top": {"under a fifth of the way": 8, "on their way": 7, "over four fifths of the way": 1}}, "top": {"r²SCAN+rVV10": {"a_b_c_A": [5.268, 5.078, 5.089], "volume_per_cation_site_A3": 34.04, "by_element": {"Ge": {"coordination": 4.0, "bond_A": 1.795, "bader_charge_e": 2.49}, "Zr": {"coordination": 6.3, "bond_A": 2.133, "bader_charge_e": 2.69}, "Sn": {"coordination": 5.8, "bond_A": 2.067, "bader_charge_e": 2.6}, "O": {"coordination": 3.1, "bond_A": 2.112, "bader_charge_e": -1.34}}, "mean_anion_shifts_from_fluorite_A": {"tetragonal_along_a": 0.339, "polar_along_c": 0.136, "antipolar_along_c": 0.125}}, "gap_eV": {"r²SCAN+rVV10": 4.47, "HSE06": 5.58}}}, "changes": {"from": "ZrO2, stress-free", "the barrier to uniform reversal by the tetragonal structure, in meV per formula unit": {"r²SCAN+rVV10": -16.6, "r²SCAN": -16.8, "PBEsol": -15.3, "HSE06": -17.8, "methods_agree_on_the_sign": "yes"}, "the barrier to uniform reversal with the layers changing roles, in meV per formula unit": "Not compared, as the two cases' bands pass by different structures halfway.", "the barrier to uniform reversal across the cation planes, in meV per formula unit": {"r²SCAN+rVV10": 6.3, "r²SCAN": 9.1, "PBEsol": 3.5, "LDA": 0.9, "HSE06": 9.4, "methods_agree_on_the_sign": "too close to tell"}, "the barrier on the lowest free path found, in meV per formula unit": {"r²SCAN+rVV10": -27.7, "r²SCAN": -28.1, "PBEsol": -24.2, "LDA": -21.9, "HSE06": -29.2, "methods_agree_on_the_sign": "yes", "note": "The two paths lead to different reversed states, by different routes, which the methods can rank differently. The two paths differ in kind, as only one has its rows in step at its top."}, "the polarisation that reverses by the tetragonal structure, in μC/cm²": {"r²SCAN+rVV10": -5.9, "r²SCAN": -6.8, "PBEsol": -5.5, "LDA": -4.8, "methods_agree_on_the_sign": "yes"}, "the polarisation that reverses across the cation planes, in μC/cm²": {"r²SCAN+rVV10": 6.1, "r²SCAN": 7.0, "PBEsol": 5.8, "LDA": 5.2, "methods_agree_on_the_sign": "yes"}}, "r²SCAN+rVV10_structure_at_the_top_with_the_layers_changing_roles": {"cell_A": [[10.524, 0.0, 0.0], [0.0, 10.159, 0.0], [0.0, 0.0, 10.159]], "fractional_positions": {"Ge": "0.0162 0.9921 0.0078", "Zr": "0.0092 0.0049 0.5081; 0.9950 0.2369 0.2476; 0.9871 0.2462 0.7638; 0.0083 0.5044 0.0066; 0.0035 0.4994 0.5117; 0.9934 0.7479 0.2592; 0.9916 0.7524 0.7631; 0.2429 0.0082 0.2581; 0.2393 0.0017 0.7624; 0.2603 0.2587 0.0169; 0.2596 0.2428 0.5095; 0.2392 0.5027 0.7572; 0.2623 0.7489 0.0094; 0.2567 0.7431 0.5063; 0.5011 0.0041 0.0121; 0.5083 0.0045 0.5080; 0.5021 0.2508 0.2629; 0.4881 0.2495 0.7581; 0.5060 0.5069 0.0112; 0.5093 0.5017 0.5087; 0.4987 0.7478 0.2623; 0.4891 0.7466 0.7557; 0.7463 0.9975 0.2561; 0.7392 0.0075 0.7593; 0.7481 0.2513 0.0064; 0.7625 0.2434 0.5044; 0.7501 0.4999 0.2572; 0.7445 0.5056 0.7602; 0.7505 0.7531 0.0097; 0.7590 0.7458 0.5101", "Sn": "0.2327 0.5045 0.2636", "O": "0.1536 0.1418 0.1395; 0.1070 0.1322 0.3848; 0.1452 0.1351 0.6393; 0.0797 0.1149 0.8926; 0.0928 0.3892 0.1537; 0.1686 0.3893 0.4104; 0.0833 0.3902 0.6584; 0.1556 0.3805 0.9007; 0.1518 0.6390 0.1403; 0.1021 0.6296 0.3874; 0.1444 0.6357 0.6378; 0.1028 0.6327 0.8875; 0.0798 0.8985 0.1485; 0.1619 0.8849 0.4003; 0.0831 0.8931 0.6588; 0.1579 0.8865 0.9103; 0.4012 0.1317 0.1364; 0.3574 0.1105 0.3874; 0.3949 0.1139 0.6378; 0.3395 0.1226 0.8891; 0.3459 0.3823 0.1576; 0.4205 0.3498 0.4153; 0.3336 0.3591 0.6577; 0.4099 0.3651 0.9066; 0.4057 0.6359 0.1289; 0.3538 0.6090 0.3808; 0.3943 0.6148 0.6333; 0.3510 0.6173 0.8850; 0.3407 0.8756 0.1509; 0.4144 0.8532 0.4119; 0.3293 0.8565 0.6582; 0.4089 0.8659 0.9013; 0.6522 0.1281 0.1355; 0.6095 0.1292 0.3841; 0.6444 0.1364 0.6336; 0.5901 0.1357 0.8883; 0.5955 0.3845 0.1512; 0.6651 0.3848 0.4032; 0.5851 0.3937 0.6605; 0.6584 0.3951 0.9055; 0.6523 0.6273 0.1349; 0.6065 0.6288 0.3844; 0.6456 0.6345 0.6356; 0.6003 0.6384 0.8865; 0.5897 0.8861 0.1528; 0.6621 0.8858 0.4049; 0.5828 0.8917 0.6579; 0.6601 0.8957 0.9084; 0.9097 0.0954 0.1174; 0.8591 0.1147 0.3778; 0.8959 0.1176 0.6315; 0.8332 0.1435 0.8685; 0.8418 0.3471 0.1577; 0.9184 0.3565 0.4015; 0.8361 0.3650 0.6497; 0.9044 0.3773 0.8998; 0.9026 0.6063 0.1415; 0.8543 0.6151 0.3886; 0.8970 0.6196 0.6390; 0.8517 0.6330 0.8860; 0.8320 0.8430 0.1677; 0.9141 0.8601 0.4088; 0.8336 0.8605 0.6609; 0.9129 0.8842 0.9138"}}, "notes_on_the_results": {"doubts": ["In r²SCAN+rVV10 and r²SCAN the band with the layers changing roles turns sharply at its highest image, which thus wasn't climbing when the band ended. So that barrier is only that image's height, and may be no saddle's."]}, "run_times": ["tighter r²SCAN+rVV10 relaxations of the phases in our DFT code, 12 runs (96 atoms): 48 to 111 s each on 8 vCPUs (AMD EPYC 9755).", "one route's r²SCAN+rVV10 relaxations and elastic bands in our DFT code, with starts and steps from PET-MAD, 3 runs (96 atoms): 639 to 1,873 s each on 8 vCPUs (AMD EPYC 9755).", "a search for paths with PET-MAD, and its r²SCAN+rVV10 saddles in our DFT code, 2 runs (96 atoms): 744 to 1,525 s each on 16 vCPUs (Intel Xeon 6975P-C, Intel Xeon Platinum 8488C).", "r²SCAN+rVV10 single points in our DFT code, with a search for lower electronic states and Bader charges (96 atoms): 1,390 s on 8 vCPUs (AMD EPYC 9755).", "the phases, bands and saddle relaxed again in r²SCAN, in our DFT code, with steps from PET-MAD (96 atoms): 1,928 s on 8 vCPUs (AMD EPYC 9755).", "tighter r²SCAN relaxations of the phases in our DFT code (96 atoms): 213 s on 8 vCPUs (AMD EPYC 9755).", "r²SCAN single points in our DFT code, with a search for lower electronic states (96 atoms): 636 s on 8 vCPUs (AMD EPYC 9755).", "the phases, bands and saddle relaxed again in PBEsol, in our DFT code, with steps from PET-MAD (96 atoms): 1,861 s on 8 vCPUs (AMD EPYC 9755).", "tighter PBEsol relaxations of the phases in our DFT code (96 atoms): 185 s on 8 vCPUs (AMD EPYC 9755).", "PBEsol single points in our DFT code, with a search for lower electronic states (96 atoms): 194 s on 8 vCPUs (AMD EPYC 9755).", "the phases, bands and saddle relaxed again in LDA, in our DFT code, with steps from PET-MAD (96 atoms): 1,619 s on 8 vCPUs (AMD EPYC 9755).", "tighter LDA relaxations of the phases in our DFT code (96 atoms): 174 s on 8 vCPUs (AMD EPYC 9755).", "LDA single points in our DFT code, with a search for lower electronic states (96 atoms): 136 s on 8 vCPUs (AMD EPYC 9755).", "HSE06 single points in our DFT code, with a search for lower electronic states (96 atoms): 55 s on one H100.", "r²SCAN+rVV10 single points in our DFT code, with a search for lower electronic states and Berry phases (96 atoms): 1,786 s on 8 vCPUs (AMD EPYC 9755).", "r²SCAN single points in our DFT code, with a search for lower electronic states and Berry phases (96 atoms): 2,617 s on 8 vCPUs (AMD EPYC 9755).", "PBEsol single points in our DFT code, with a search for lower electronic states and Berry phases (96 atoms): 716 s on 8 vCPUs (AMD EPYC 9755).", "LDA single points in our DFT code, with a search for lower electronic states and Berry phases (96 atoms): 529 s on 8 vCPUs (AMD EPYC 9755).", "r²SCAN+rVV10 single points in our DFT code, with a search for lower electronic states, 2 runs (96 atoms): 204 to 235 s each on 8 vCPUs (AMD EPYC 9755)."]}